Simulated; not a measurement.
{"capacitor": "A film of polar (Pca2₁) ZrO₂ (111), 6 cation planes thick, at the polar bulk's lattice, between V-ended VN(111) electrodes", "model": "It's a periodic stack at 0 K, which starts as one domain with abrupt, coherent interfaces, though the search may move their outermost anions. One slab of the electrode joins the film's top to the next image's bottom, which shorts the capacitor. The cell's area is 45.7 Å², each plane has 4 of the film's cations, and the electrodes are strained onto it. Unless a change is named, the film starts stoichiometric, with each face ending in a whole plane of O, one for each outermost cation. Its polar axis is at about 55° to its normal. Polarisation is counted from the cubic fluorite's, with every O kept between its two planes of cations.", "method": "Plane-wave PAW DFT in VASP 6.6.1 at 520 eV, with 4 irreducible k-points, Gaussian smearing of 0.15 eV and no spin. For each face the learned potential PET-MAD proposed structures, from a basin-hopping search of the registry and the outermost atoms' places, at one orientation of the electrode. Where it found several low ones, they were ranked by three DFT steps each, in a film of 4 cation planes whose middle was held as in the bulk. The whole stack's atoms and its third cell vector were then relaxed in r²SCAN+rVV10, with PET-MAD proposing the steps. Every other method is a single point on that structure. A barrier is the distance from the Fermi level to the film's band edge, extrapolated to its outermost cations along the straight line of the electrostatic potential at its middle's atoms, whose slope is the field. In a polar (001) fluorite that line is fitted with a tail from each face, which falls to 31% a plane, so its field is the one that the middle would have without the faces' distortions. r²SCAN+rVV10's edges are those of a crystal that repeats the film's middle, on a Γ-centred mesh and without spin–orbit coupling. Each other method's edges are those, moved by its difference from r²SCAN+rVV10 in the bulk. r²SCAN+rVV10, PBEsol, LDA and RPBE, whose gaps are too small, are each self-consistent in the whole stack. The values with HSE06's edges keep r²SCAN+rVV10's potential and Fermi level in the stack. The polarisation is the Berry phase of the crystal that repeats the middle, and the displacement field adds the electrons' response to the film's field, by PBEsol's optical permittivity. A layer's offset is null where it lacks a fifth or more of the bulk's anions. A contact is a pair within 1.2 times the sum of its covalent radii, and isn't a bond where anions lie between two metals.", "known_errors": "These ideal interfaces miss our marks against measured ones, which are rough, oxidised and full of defects. Our 52 barriers with HSE06's edges are a mean of 0.6 eV (28%) off, counting three that we couldn't calculate as wholly wrong, and their changes between electrodes 0.47 eV (94%), with 71% of signs right. In GaN the Fermi level always came out too near the valence band, by up to 1.2 eV. In our own tests, HSE06 in the whole stack differed from its edges alone by a mean of 0.15 eV, and by up to 0.7 (25%). An electrode twice as thick moved two stacks' barriers by up to 0.07 eV (3%), and Quantum ESPRESSO matched VASP's PBEsol barriers to a mean of 0.01 eV (under 1%). The barriers' changes on switching also miss our mark. Eight are a mean of 0.7 eV (130%) from measured ones, which is worse than guessing no change. SrRuO₃'s screening length on BaTiO₃ is 2.1 and 3.4 times two measured ones. An electrode twice as thick moved two stacks' changes by 0.05 eV (14 and 10%). Faces of nearly the same energy can have very different barriers, and the search can miss a lower one. Between HfO₂, Hf₀.₅Zr₀.₅O₂ and ZrO₂ on one electrode, beyond the usual shift between those films, 30% of the barriers differed by over 0.25 eV (14% of their mean), and the worst by 2.5 eV, which can reverse the change on switching. So such a difference may come from the face that was found, and not from the film or electrode.", "numerical_checks": "The relaxation took 29 DFT points, and left a largest force of 0.028 eV/Å. A single point with spin ended with moments of up to 0.99 µB, on V, and an energy 0.413 eV a cell lower. A finer k-mesh moves PBEsol's barriers by up to 0.005 eV (0.1% of its gap), and the voltage across the film from 0.263 to 0.266 V (by 1%). Spin moves r²SCAN+rVV10's barriers by up to 0.026 eV (0.6% of its gap), and the voltage across the film from 0.312 to 0.277 V (by 11%).", "doubts": ["The electrode is strained by up to 6.5%.", "Some of these results are doubtful; see the notes after them."], "the_film's_bulk": {"lattice": "stress-free", "atoms_in_its_cell": 12, "that_cell's_r²SCAN+rVV10_edges_A": [5.269, 5.059, 5.081], "angles_deg": [90.0, 90.0, 90.0], "gaps_eV": {"r²SCAN+rVV10": 4.39, "PBEsol": 3.83, "LDA": 3.79, "RPBE": 3.93, "TASK": 5.1, "HSE06": 5.53}, "the_polar_phase's_r²SCAN+rVV10_polarisation_across_the_film_uC_per_cm2": 31.7, "its_PBEsol_optical_permittivity": 5.53}, "the_electrodes": {"crystal": "rock-salt VN", "face": "V-ended VN(111)", "r²SCAN+rVV10_bulk_a_b_c_A": [4.097, 4.097, 4.097], "principal_strains_to_fit_the_film_percent": [-4.0, -6.5], "atomic_planes": 9, "atoms_in_its_first_plane": {"V": 7}}, "on_switching": {"about": "The downward state is the upward one inverted. Each polarity has its own lowest interfaces, so these include any change in their bonding or registry, which a real electrode may not follow. The effective screening length is ε₀ times the barrier's change over the displacement field's, and is negative where that bonding outweighs the imperfect screening.", "either_electrode": {"electron_barrier_with_the_polarisation_pointing_away_less_towards_it_eV": {"r²SCAN+rVV10": -0.31, "PBEsol": -0.26, "LDA": -0.25, "RPBE": -0.29, "the_methods_agree_in_sign": "yes", "PBEsol_on_a_finer_k-mesh": -0.27, "r²SCAN+rVV10_with_spin": -0.28}, "r²SCAN+rVV10_effective_screening_length_A": -0.038}}, "polarised_upwards": {"outcome": "It stays polar, with 112% of the bulk's polarisation across its middle, though at a face it became distorted.", "between_the_outermost_cation_planes_A": 14.81, "barriers_at_the_bottom_and_top_eV": {"HSE06's edges on r²SCAN+rVV10's line-up": {"for_electrons": [1.12, 1.43], "for_holes": [4.39, 4.08]}, "r²SCAN+rVV10": {"for_electrons": [0.71, 1.02], "for_holes": [3.66, 3.35]}, "PBEsol": {"for_electrons": [0.59, 0.85], "for_holes": [3.22, 2.95]}, "LDA": {"for_electrons": [0.56, 0.82], "for_holes": [3.2, 2.95]}, "RPBE": {"for_electrons": [0.62, 0.91], "for_holes": [3.29, 3.0]}, "PBEsol_on_a_finer_k-mesh": {"for_electrons": [0.59, 0.85], "for_holes": [3.22, 2.95]}, "r²SCAN+rVV10_with_spin": {"for_electrons": [0.72, 0.99], "for_holes": [3.65, 3.38]}}, "upward_field_in_the_film_MV_per_cm": {"r²SCAN+rVV10": 2.1, "PBEsol": 1.8, "LDA": 1.7, "RPBE": 1.9}, "r²SCAN+rVV10_in_the_middle": {"upward_polarisation_of_its_structure_at_no_field_uC_per_cm2": 35.6, "upward_displacement_field_uC_per_cm2": 36.7, "strain_across_the_film_percent": -0.1}, "r²SCAN+rVV10_cation_planes_from_the_bottom": {"height_A": [0.0, 2.96, 5.92, 8.88, 11.84, 14.81], "cations'_offset_above_their_layer's_anions_A": [0.26, 0.19, 0.19, 0.19, 0.18, 0.11], "that_offset_in_the_bulk_A": [0.17, 0.17, 0.17, 0.17, 0.17, 0.17], "states_at_the_Fermi_level_per_eV_and_cation": [0.14, 0.01, 0.00075, 0.00032, 0.0055, 0.09], "nearest_phase_of_each_layer": ["polar upwards", "polar upwards", "polar upwards", "polar upwards", "polar upwards", "distorted"], "cations'_mean_Bader_charge_e": [2.37, 2.67, 2.68, 2.68, 2.68, 2.29]}, "r²SCAN+rVV10_interfaces": {"bottom": {"outermost_cations_to_the_electrode's_first_plane_A": 2.62, "that_plane's_buckling_A": 0.38, "outermost_non-metals'_heights_beyond_those_cations_A": {"O": [0.47, 1.09, 1.26, 1.29]}, "contacts_from_the_film_to_the_electrode": [{"pair": "O–V", "per_nm2": 24.1, "shortest_and_mean_A": [2.03, 2.16]}, {"pair": "Zr–V", "per_nm2": 35.0, "shortest_and_mean_A": [2.73, 3.27]}], "Bader_charge_of_the_electrode's_nearer_half_e_per_nm2": 4.49, "outermost_non-metals'_mean_Bader_charges_e": {"O": -1.36}, "search": "PET-MAD relaxed 192 structures, and DFT tried 4. In J/m² over the chosen one they had 0.00, 0.10, 0.21, 0.16 in r²SCAN+rVV10, roughly, and 0.00, 0.18, 0.19, 0.21 on PET-MAD."}, "top": {"outermost_cations_to_the_electrode's_first_plane_A": 2.57, "that_plane's_buckling_A": 0.27, "outermost_non-metals'_heights_beyond_those_cations_A": {"O": [0.14, 0.42, 1.13, 1.19]}, "contacts_from_the_film_to_the_electrode": [{"pair": "O–V", "per_nm2": 17.5, "shortest_and_mean_A": [2.03, 2.15]}, {"pair": "Zr–V", "per_nm2": 37.2, "shortest_and_mean_A": [2.68, 3.26]}], "Bader_charge_of_the_electrode's_nearer_half_e_per_nm2": 2.51, "outermost_non-metals'_mean_Bader_charges_e": {"O": -1.38}, "search": "PET-MAD relaxed 192 structures, and DFT tried 4. In J/m² over the chosen one they had 0.01, 0.06, 0.15, 0.00 in r²SCAN+rVV10, roughly, and -0.12, -0.11, -0.04, 0.00 on PET-MAD."}}, "r²SCAN+rVV10_structure": {"formula": "O48Zr24V35N28", "cell_A": [[-3.504, 6.256, 0.0], [-7.305, 0.0, 0.0], [-1.566, -1.779, 30.06]], "only_these_atoms_are_printed": "those from 0.7 Å inside the outermost cations' planes to 3.7 Å outside", "atoms_x_y_z_A": "N -3.82 0.96 -3.65; V -0.71 0.47 -2.87; V -4.77 3.98 -2.65; V -9.47 4.88 -2.64; V -7.42 3.03 -2.63; V -6.81 5.65 -2.55; V -2.75 2.13 -2.53; V -5.42 1.26 -2.49; O -7.96 4.46 -1.29; O -1.14 1.70 -1.26; O -3.34 3.98 -1.09; O -5.73 1.17 -0.47; O -5.66 5.27 -0.38; Zr -3.61 6.09 -0.27; Zr -7.50 6.24 0.02; Zr -5.26 3.11 0.03; Zr -9.00 3.18 0.22; O -3.43 1.96 0.57; O -5.10 5.44 14.12; Zr -6.80 4.29 14.70; Zr -3.34 4.30 14.78; Zr -4.96 1.28 14.87; Zr -1.07 1.24 14.89; O -8.71 3.56 14.95; O -6.67 0.01 15.23; O -5.13 3.44 15.94; O -3.02 1.66 16.01; V -10.29 6.00 17.24; V -8.31 4.07 17.25; V -6.23 2.37 17.40; V -4.06 0.50 17.41; V -5.60 4.91 17.42; V -3.63 3.17 17.42; V -1.60 1.36 17.52; N -8.75 5.60 18.50"}}, "notes_on_the_results": {"doubts": ["In this stack, the top electrode's plane 1, counted from the film, slid over the next by 1.6 Å, out of its crystal's stacking."]}, "run_times": ["r²SCAN+rVV10 relaxation of the film's bulk crystal in VASP (12 atoms): 715 s on 32 vCPUs (AMD EPYC).", "r²SCAN+rVV10, PBEsol, LDA, RPBE, TASK band edges of the film's bulk crystal in VASP (12 atoms): 106 s on 32 vCPUs (AMD EPYC).", "HSE06 band edges of the film's bulk crystal in VASP (12 atoms): 2,530 s on 32 vCPUs (AMD EPYC).", "r²SCAN+rVV10 Berry phases and PBEsol optical permittivity of the film's bulk crystal in VASP (12 atoms): 964 s on 32 vCPUs (AMD EPYC).", "r²SCAN+rVV10 relaxation of an electrode's bulk crystal in VASP (8 atoms): 736 s on 16 vCPUs (AMD EPYC).", "search for an interface's structure with the learned potential PET-MAD, 2 runs (99 atoms): 519 to 864 s each on 32 vCPUs (AMD EPYC).", "first relaxation of a capacitor with the learned potential PET-MAD, 8 runs (111 to 135 atoms): 17 to 54 s each on 8 vCPUs (AMD EPYC).", "r²SCAN+rVV10 relaxation of a capacitor in VASP, with steps from PET-MAD, 11 runs (111 to 135 atoms): 1,863 to 8,944 s each on 32 vCPUs (AMD EPYC, Intel Xeon).", "r²SCAN+rVV10 single point of a capacitor in VASP, with Bader charges by critic2 (135 atoms): 1,450 s on 32 vCPUs (AMD EPYC).", "PBEsol, LDA, RPBE single points of a capacitor in VASP (135 atoms): 1,331 s on 32 vCPUs (AMD EPYC).", "PBEsol single point of a capacitor in VASP (135 atoms): 1,022 s on 32 vCPUs (AMD EPYC).", "r²SCAN+rVV10 single point of a capacitor with spin in VASP (135 atoms): 3,806 s on 32 vCPUs (AMD EPYC).", "single points of a capacitor in VASP, with no result: 1,842 s on 32 vCPUs (AMD EPYC).", "r²SCAN+rVV10 band edges and Berry phase of a crystal that repeats the film's middle in VASP (12 atoms): 177 s on 32 vCPUs (AMD EPYC)."]}